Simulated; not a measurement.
{"formula": "Sr2NbN3", "space_group": "C2/c", "property": "Seebeck coefficient against doping and temperature", "of": {"carriers": "electrons"}, "method": {"name": "Boltzmann equation at a constant relaxation time, on r²SCAN's bands with spin–orbit coupling", "program": "The DFT code and BoltzTraP2 26.3.1", "known_error": "In our only tests with gaps over 1 eV in r²SCAN, on three oxides and TiCoSb, whose gaps reach 2.2 eV, it fell short of all 14 measured coefficients, typically by a third. Our checks add no k-points between the lines that a note describes, so a value can occasionally be off by several times what they show, above all where many bands cross near an edge, as in a supercell."}, "notes": ["Each mass is that of one parabolic band with as many electrons and the same conductivity or Seebeck coefficient.", "The values without an axis are for grains of all orientations side by side. In so low a symmetry the axes are the conductivity's principal ones, which are found anew at each doping and temperature.", "While one sign of carrier conducts, the coefficient depends on how the relaxation time changes with energy, and not on its length. The second set of values has scattering in proportion to the density of states, which in doped crystals missed measurements by more, nearly always falling short, and sometimes had the wrong sign.", "Doping only moves the Fermi level in the static crystal's bands, which is crude at 10²¹ per cm³. Phonon drag and polarons are left out, and whether the crystal can be so doped or so heated isn't calculated.", "The remaining notes are on the crystal's structure and ground state.", "The gap in r²SCAN is typically 20 to 30% too narrow, by our tests."], "caution": "Some of these results are doubtful; see the notes after them.", "values": {"net_doping_per_cm3": [1e+18, 1e+19, 1e+20, 1e+21], "seebeck_coefficient_microvolt_per_K": {"300 K": [-701, -503, -308, -120], "600 K": [-763, -565, -367, -169], "900 K": [-793, -595, -396, -197]}, "seebeck_coefficient_with_scattering_by_density_of_states_microvolt_per_K": {"300 K": [-603, -406, -220, -106], "600 K": [-734, -536, -341, -166], "900 K": [-783, -585, -388, -196]}, "seebeck_coefficient_by_axis_microvolt_per_K": {"best conducting": {"300 K": [-710, -512, -316, -125], "600 K": [-768, -570, -372, -173], "900 K": [-793, -595, -396, -196]}, "second": {"300 K": [-688, -491, -297, -114], "600 K": [-750, -552, -354, -155], "900 K": [-783, -585, -386, null]}, "third": {"300 K": [-678, -480, -287, -104], "600 K": [-754, -555, -357, -166], "900 K": [-802, -603, -406, null]}}, "conductivity_over_relaxation_time_1e18_per_ohm_m_s": {"300 K": [0.013, 0.13, 1.3, 11], "600 K": [0.01, 0.1, 1.0, 9.4], "900 K": [0.009, 0.09, 0.89, 8.4]}, "conductivity_over_relaxation_time_by_axis_1e18_per_ohm_m_s": {"best conducting": {"300 K": [0.026, 0.26, 2.6, 23], "600 K": [0.022, 0.21, 2.1, 20], "900 K": [0.019, 0.19, 1.9, 18]}, "second": {"300 K": [0.007, 0.069, 0.67, 5.4], "600 K": [0.0049, 0.049, 0.48, 4.3], "900 K": [0.004, 0.04, 0.4, 3.6]}, "third": {"300 K": [0.0067, 0.067, 0.64, 4.8], "600 K": [0.0045, 0.045, 0.44, 3.9], "900 K": [0.0039, 0.039, 0.39, 3.6]}}, "fermi_level_above_the_conduction_band_bottom_eV": {"300 K": [-0.14, -0.08, -0.02, 0.06], "600 K": [-0.34, -0.23, -0.1, 0.03], "900 K": [-0.56, -0.38, -0.2, 0.0]}, "conductivity_mass_in_electron_masses": {"300 K": [2.1, 2.1, 2.2, 2.6], "600 K": [2.7, 2.7, 2.8, 3.0], "900 K": [3.1, 3.1, 3.2, 3.4]}, "seebeck_mass_in_electron_masses": {"300 K": [5.0, 5.0, 5.0, 4.5], "600 K": [4.0, 4.0, 4.0, 3.7], "900 K": [3.4, 3.4, 3.4, 3.1]}, "highest_power_factor_over_relaxation_time_1e10_W_per_m_K2_s": {"300 K": 19, "600 K": 27, "900 K": 33}, "doping_at_that_power_factor_per_cm3": {"300 K": 5e+20, "600 K": 8e+20, "900 K": 1e+21}, "seebeck_coefficient_at_that_power_factor_microvolt_per_K": {"300 K": -177, "600 K": -186, "900 K": -197}, "gap_of_these_bands_eV": 2.7}, "structure": {"cell": {"a": 6.022, "b": 11.237, "c": 12.567, "beta": 92.53}, "sites": [["Sr", "8f", 0.2301, 0.1157, 0.4227], ["Sr", "8f", 0.2414, 0.2017, 0.8578], ["Nb", "8f", 0.2333, 0.4987, 0.3368], ["N", "4e", 0, 0.5874, 0.25], ["N", "4e", 0, 0.998, 0.25], ["N", "8f", 0.1669, 0.338, 0.3749], ["N", "8f", 0.2097, 0.0929, 0.0406]], "relaxed_in": "r²SCAN", "starting_structure": "a calculated one from the Materials Project"}, "ground_state": {"method": "r²SCAN", "program": "dft", "energy_above_hull_meV_per_atom": 0, "magnetic_order": "none"}, "notes_on_the_results": {"notes": ["The bands have a gap of 2.70 eV, against a gap of 2.70 eV without spin–orbit coupling.", "The sums count the calculated bands' states within 1.2 eV of the band edges, with BoltzTraP2's limit on the Fermi function's argument (fd._FD_XMAX) set to 60. For the second set, our script finds the mean squared velocity at each energy in bins of 0.005 meV, on up to eight randomly shifted k-meshes.", "BoltzTraP2 interpolated the bands from 428 k-points that symmetry leaves distinct, and misses further points near the edges by about 3 meV. The crystal's lattice planes lie up to 12.6 Å apart, so each k-point near a band edge was put on a line of 12 across the zone, at right angles to those planes. As a check, the sums were repeated with lines of half as many, and with a Fourier series that is smoother from one line to the next, each time with other random shifts. That changes the given tables of Seebeck coefficients and conductivities by 5% or less, with a coefficient's size taken as at least 86 μV/K and at most 500. Any that it changes by over 5%, or doesn't give, is null, as is an axis's coefficient wherever its conductivity is. So is any mass or power factor that rests on one, or itself changes by over 10%, or whose best doping isn't settled.", "The highest power factor is sought among the dopings of 10¹⁷ to 10²¹ per cm³ that give the coefficient the carriers' own sign, and leave the Fermi level within 0.5 eV of the gap. At 900 K it is still rising at one of those limits.", "The remaining notes are on the crystal's structure and ground state.", "Learned potentials relaxed some other structures of this formula and put them higher, and DFT didn't calculate them, so one may still be lower."]}, "run_times": {"this_property": ["r²SCAN+SOC single point with band energies, 2 runs (24 atoms, 24 k-points): 36 s (bands at 34 k-points) and 2.8 min (bands at 175 k-points) on 16 vCPUs (AMD EPYC).", "r²SCAN+SOC single point with band energies, 2 runs (24 atoms, 24 k-points): 3.9 min (bands at 130 k-points) and 5.4 min (bands at 131 k-points) on 16 vCPUs (Intel Xeon).", "BoltzTraP2, band interpolation and Boltzmann transport, 3 runs (24 atoms, 22 bands): from 24 s (218 irreducible k-points) to 29 s (428 irreducible k-points) on 4 vCPUs (AMD EPYC), summing to 77 s.", "Together these used 3.5 vCPU-hours."]}}